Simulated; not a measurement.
{"formula": "Sr4Ru3O10", "space_group": "I4/mmm", "property": "electric field gradients and quadrupole couplings", "method": {"name": "r²SCAN", "program": "dft", "known_error": "In our tests on 74 crystals, none a known magnet or with a U, 83 quadrupole couplings lay typically 10% from the measured ones, but small ones can be far off, and in four salts with nearly degenerate d orbitals Fe's Mössbauer splittings were mostly 1.6 to 3 times too large."}, "notes": ["The gradients are for atoms at rest. Vzz is the tensor's principal value of largest size. A coupling is the size of eQVzz/h, for the isotope's tabulated quadrupole moment Q (Stone, IAEA, INDC(NDS)-0833, 2021). A site's number counts its element's sites in the structure's order.", "The gradients are those of the magnetic state, whose order, uneven filling of the orbitals or slight distortion can give a site a gradient or an asymmetry that the structure's symmetry forbids. Where it makes a site's atoms differ, the largest is given. An NQR line leaves out the hyperfine field of that order, which would split it.", "The remaining notes are on the crystal's structure and ground state.", "Without a U, r²SCAN can turn an insulating oxide or halide with moments into a metal.", "r²SCAN can give a metal moments that are too large, or that the real one lacks, and can choose the wrong order."], "caution": "Some of these results are doubtful; see the notes after them.", "values": {"sites": {"Sr1": {"Vzz_1e21_V_per_m2": -4.28, "asymmetry": 0.0, "isotope": "87Sr", "quadrupole_coupling_size_MHz": 31.6, "highest_NQR_line_MHz": 5.27}, "Sr2": {"Vzz_1e21_V_per_m2": 0.67, "asymmetry": 0.0, "isotope": "87Sr", "quadrupole_coupling_size_MHz": 4.92, "highest_NQR_line_MHz": 0.82}, "Ru1": {"Vzz_1e21_V_per_m2": null}, "Ru2": {"Vzz_1e21_V_per_m2": null}, "O1": {"Vzz_1e21_V_per_m2": 10.6, "asymmetry": 0.04, "Vzz_axis": "at right angles to c (towards a neighbouring Ru)", "isotope": "17O", "quadrupole_coupling_size_MHz": 6.55, "highest_NQR_line_MHz": 1.96}, "O2": {"Vzz_1e21_V_per_m2": 9.47, "asymmetry": 0.0, "Vzz_axis": "along c (towards a neighbouring Ru)", "isotope": "17O", "quadrupole_coupling_size_MHz": 5.86, "highest_NQR_line_MHz": 1.76}, "O3": {"Vzz_1e21_V_per_m2": 7.49, "asymmetry": 0.0, "Vzz_axis": "along c (towards a neighbouring Ru)", "isotope": "17O", "quadrupole_coupling_size_MHz": 4.64, "highest_NQR_line_MHz": 1.39}, "O4": {"Vzz_1e21_V_per_m2": 9.89, "asymmetry": 0.01, "Vzz_axis": "at right angles to c (towards a neighbouring Ru)", "isotope": "17O", "quadrupole_coupling_size_MHz": 6.12, "highest_NQR_line_MHz": 1.84}}}, "structure": {"cell": {"a": 3.929, "c": 28.294}, "sites": [["Sr", "4e", 0, 0, 0.2975], ["Sr", "4e", 0, 0, 0.4309], ["Ru", "2a", 0, 0, 0], ["Ru", "4e", 0, 0, 0.1407], ["O", "4c", 0, 0.5, 0], ["O", "4e", 0, 0, 0.0691], ["O", "4e", 0, 0, 0.2113], ["O", "8g", 0, 0.5, 0.1393]], "relaxed_in": "r²SCAN", "starting_structure": "a calculated one from the Alexandria database"}, "ground_state": {"method": "r²SCAN", "program": "dft", "energy_above_hull_meV_per_atom": 11, "magnetic_order": "ferromagnetic", "kind_of_order_is_decided_in_this_method": false}, "notes_on_the_results": {"notes": ["In 10²¹ V/m², Vzz comes out as −0.81 (asymmetry 0.00) at Ru1 and −1.9 (asymmetry 0.00) at Ru2. That isn't given as a value, since it changes much with the k-points.", "By Löwdin's projections, O1's p orbital along the axis of Vzz holds 1.48 electrons, and the two across it 1.73 each on average; O2's p orbital along the axis of Vzz holds 1.50 electrons, and the two across it 1.73 each on average; O4's p orbital along the axis of Vzz holds 1.49 electrons, and the two across it 1.73 each on average. These counts move charge from anions to cations, so they compare only between sites with like neighbours, and to about 0.03 electron. In our tests such counts followed large changes of a gradient, but not always those of about 10%.", "At Sr1 and Sr2, a coarser mesh of k-points may change the gradient by up to a quarter, or by 0.04 × 10²¹ V/m² where it is small.", "The remaining notes are on the crystal's structure and ground state.", "The crystal lies 11 meV per atom above another structure of this formula, a measured one (COD 1531229) in space group Cmce.", "The magnetic order is undecided, since the lowest states are too close to rank with confidence.", "The ground state leaves out spin–orbit coupling, which is strong on Ru, and can change or remove the moments, and with them the order and any gap."]}, "run_times": {"this_property": ["r²SCAN single point with electric field gradients, 2 runs (17 atoms, spin-polarised): 21 s (400 k-points) and 54 s (1,024 k-points) on 16 vCPUs (AMD EPYC).", "r²SCAN single point (17 atoms, 400 k-points, spin-polarised): 36 s on 16 vCPUs (AMD EPYC).", "Together these used 30 vCPU-minutes."]}}